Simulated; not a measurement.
{"formula": "CrTi2S4", "space_group": "C2/m", "property": "electric field gradients and quadrupole couplings", "method": {"name": "r²SCAN", "program": "dft", "known_error": "In our tests on 74 crystals, none a known magnet or with a U, 83 quadrupole couplings lay typically 10% from the measured ones, but small ones can be far off, and in four salts with nearly degenerate d orbitals Fe's Mössbauer splittings were mostly 1.6 to 3 times too large."}, "notes": ["The gradients are for atoms at rest. Vzz is the tensor's principal value of largest size. A coupling is the size of eQVzz/h, for the isotope's tabulated quadrupole moment Q (Stone, IAEA, INDC(NDS)-0833, 2021). A site's number counts its element's sites in the structure's order.", "The gradients are those of the magnetic state, whose order, uneven filling of the orbitals or slight distortion can give a site a gradient or an asymmetry that the structure's symmetry forbids. Where it makes a site's atoms differ, the largest is given. An NQR line leaves out the hyperfine field of that order, which would split it.", "The remaining notes are on the crystal's structure and ground state.", "Without a U, r²SCAN can turn an insulating sulfide or selenide with moments into a metal, as r²SCAN did GaV₄S₈ in our tests, though most such metals had no gap in HSE06 either.", "r²SCAN can give a metal moments that are too large, or that the real one lacks, and can choose the wrong order."], "caution": "Some of these results are doubtful; see the notes after them.", "structure": {"cell": {"a": 13.146, "b": 3.436, "c": 5.944, "beta": 117.51}, "sites": [["Cr", "2a", 0, 0, 0], ["Ti", "4i", 0.2576, 0, 0.2446], ["S", "4i", 0.1216, 0, 0.7921], ["S", "4i", 0.371, 0, 0.7103]], "relaxed_in": "r²SCAN", "starting_structure": "a calculated one from the Alexandria database"}, "values": {"sites": {"Cr": {"Vzz_1e21_V_per_m2": -1.73, "asymmetry": 0.14, "isotope": "53Cr", "quadrupole_coupling_size_MHz": 6.29, "highest_NQR_line_MHz": 3.16}, "Ti": {"Vzz_1e21_V_per_m2": -2.41, "asymmetry": 0.21, "Vzz_axis": "at 55° to its shortest bond (to S)", "isotope": "49Ti", "quadrupole_coupling_size_MHz": 14.4, "highest_NQR_line_MHz": 3.07}, "S1": {"Vzz_1e21_V_per_m2": 2.28, "asymmetry": 0.61, "isotope": "33S", "quadrupole_coupling_size_MHz": 3.82, "highest_NQR_line_MHz": 2.03}, "S2": {"Vzz_1e21_V_per_m2": -3.3, "asymmetry": 0.2, "isotope": "33S", "quadrupole_coupling_size_MHz": 5.54, "highest_NQR_line_MHz": 2.79}}}, "ground_state": {"method": "r²SCAN", "program": "dft", "energy_above_hull_meV_per_atom": 3, "magnetic_order": "antiferromagnetic"}, "notes_on_the_results": {"notes": ["At Cr, S1 and S2, a coarser mesh of k-points may change the gradient by up to a quarter, or by 0.04 × 10²¹ V/m² where it is small."]}, "run_times": {"this_property": ["r²SCAN single point with electric field gradients, 2 runs (14 atoms, spin-polarised): 37 s (360 k-points) and 77 s (784 k-points) on 16 vCPUs (AMD EPYC)."]}}